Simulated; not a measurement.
{"material": "amorphous SiO₂/largely crystalline HfO₂ with an oxide layer of Mo", "family": "dipole layers between amorphous silica and largely crystalline hafnia", "design": {"dopant": "Mo", "codopant": null, "share": 50}, "added_cations_1e14_per_cm2": {"Mo": 7.26}, "method": "Learned potentials made this structure. NEP89 quenched the two films, and PET-MAD relaxed them, and then, with every mass set to 25 u, melted the middle of the stack at 5000 K, held it at 3200 K for 4.5 ps, cooled it to 1400 K in 9 ps and then to 100 K, and relaxed it. r²SCAN at 500 eV (PAW, Γ point, dipole correction) then relaxed it for up to 12 steps, towards 0.12 eV/Å. Atoms tagged 0 stayed where the potentials put them, and those tagged 2 moved as one body. The undoped stacks' and crystalline oxides' values were calculated beforehand in the DFT code, with the same PAW files. A threshold shift is the vacuum step of a blank, which is the same stack with a layer of HfO₂, less this stack's.", "check_against_measurements": "This method missed its check: for six elements, differences between mean shifts were 0.32 V off, where 0.25 was allowed and predicting no change gives 0.44. That supports a large change's direction, and not its size. The other quantities are unchecked. No measured shift was compared for Mo.", "limits": "There is no silicon channel, gate metal or fixed charge, and the layer was put at the interface by hand. The potentials have no explicit long-range electrostatics. PET-MAD's energies favour large dipoles more than r²SCAN's do, so it probably exaggerates differences between layers. The slab's free faces can set its gap. The melt's height is fixed by an assumed volume for each oxide, which the added thickness mostly repeats.", "note": "This is one small glass. Its step scatters from glass to glass by 0.6 to 1.2 V, depending on the layer, so only the mean of many is a prediction. A state's shares are as the DFT code divides it among the atoms, and another division would give other shares.", "zero_of_the_shifts": "The blank only adds HfO₂ to HfO₂, which should shift nothing, yet its vacuum step lies 0.26 ± 0.05 V from that of the stack with no layer, for an unknown cause. So the zero of these shifts is unsure by about that much, and those from the blank were mostly more negative than the measured ones. This layer's mean shift is negative from the blank and positive from the stack with no layer, so the calculation doesn't show which way it moves a threshold.", "threshold_shift_of_all_cells_V": {"mean": -0.252, "standard_error": 0.083, "cells": 124, "mean_from_the_stack_with_no_layer": 0.008}, "r2SCAN": {"vacuum_step_hafnia_less_silica_eV": -1.379, "slab_gap_eV": 1.974, "highest_filled_state_shares": {"Si": 0.0, "O": 0.93, "Hf": 0.06, "Mo": 0.01}, "lowest_empty_state_shares": {"Si": 0.0, "O": 0.39, "Hf": 0.03, "Mo": 0.57}, "threshold_shift_V": -0.226, "largest_force_left_eV_per_angstrom": 0.089, "dopants": {"Mo": {"effective_coordination_number": 4.13, "oxygen_bond_angstrom": 1.799, "share_of_its_oxygens_on_Si": 0.15, "share_of_its_oxygens_on_Hf": 0.52}}, "Si_O_Si_bridges": 45, "oxygens_on_one_Si": 6, "O_O_bonds": 0}, "structure_from_the_learned_potentials": {"cell_angstrom": [10.5, 10.5, 31.0], "elements": "Si Si O O Si O O Si O Si Si Si O O O O Si Si O O O O Si O O O O O Si O Si O O O O O Si O Si O Si O O O O O O O O O Si O Si Si Si Si O Si O O O O O Si Si O O O O O O Si O Hf O Hf O O O O O O O O O Hf O Hf Hf O O O O O O Hf Hf O Hf Hf O O O O O O Hf Hf O Hf Hf Hf O O Hf O Hf O O Hf O Hf O O Hf Hf O Hf O O O O O O Hf O O O O Hf O Hf O O Mo O O O O O Mo O O Mo O O Mo O O O Mo O O O Mo O O O O O O Mo O Mo O O", "tags": "01100001000110100010110101011010010101101011100000010111000111101101010122212111112121121221121211112112222111212221222222221211222111221122111111111111111111111111111111111111", "positions_angstrom": [[4.136, 7.156, 6.455], [6.785, 10.274, 13.379], [7.636, 3.633, 11.687], [8.192, 3.64, 8.774], [0.783, 10.255, 6.107], [3.46, 0.611, 9.139], [5.888, 6.121, 8.674], [3.921, 6.542, 11.697], [10.328, 5.417, 8.052], [1.398, 2.364, 6.601], [1.23, 7.497, 6.026], [6.703, 7.194, 12.7], [7.5, 7.439, 11.271], [1.045, 3.868, 6.177], [2.562, 2.89, 10.114], [9.166, 0.664, 8.972], [3.33, 0.616, 7.532], [4.938, 7.411, 9.071], [5.141, 6.752, 12.728], [4.761, 0.127, 6.993], [3.601, 5.214, 17.345], [7.449, 5.892, 13.292], [5.347, 4.935, 7.652], [3.266, 0.809, 11.667], [4.253, 4.158, 8.561], [4.69, 2.829, 16.067], [7.31, 9.97, 7.208], [1.218, 6.33, 10.068], [8.981, 6.942, 10.859], [4.71, 5.647, 6.336], [8.609, 3.826, 10.348], [0.608, 2.029, 7.982], [0.932, 1.259, 5.472], [1.003, 0.789, 10.248], [3.703, 7.352, 8.014], [3.88, 5.048, 11.068], [5.804, 9.42, 7.277], [4.949, 2.695, 10.999], [0.345, 3.882, 13.525], [8.168, 1.87, 6.827], [10.396, 1.615, 9.396], [9.794, 10.191, 6.704], [5.866, 0.456, 12.236], [0.439, 10.056, 13.873], [2.459, 6.917, 12.285], [0.265, 6.257, 5.583], [1.03, 7.616, 7.656], [5.348, 8.243, 6.208], [2.071, 10.156, 7.126], [5.714, 8.797, 8.78], [7.937, 3.423, 7.2], [9.862, 2.784, 10.395], [8.584, 0.428, 7.451], [2.547, 1.259, 10.308], [3.958, 3.727, 10.144], [1.065, 6.311, 11.703], [6.418, 3.913, 7.023], [10.377, 4.962, 6.49], [2.784, 7.264, 5.598], [4.315, 7.558, 10.518], [10.176, 7.153, 11.979], [9.031, 5.359, 10.548], [10.296, 2.434, 20.124], [0.256, 6.779, 8.821], [4.645, 1.537, 12.145], [6.823, 8.653, 13.406], [2.973, 2.084, 6.902], [9.501, 7.606, 9.457], [0.846, 8.879, 5.256], [0.964, 4.83, 12.376], [8.918, 4.305, 6.245], [7.729, 4.288, 13.237], [3.607, 0.357, 25.68], [10.227, 7.354, 24.216], [6.093, 2.105, 23.916], [8.929, 5.67, 21.589], [6.091, 5.604, 23.923], [2.524, 7.624, 21.09], [8.913, 6.619, 16.105], [3.966, 7.358, 15.752], [9.626, 3.83, 22.162], [10.038, 7.318, 22.079], [0.842, 9.103, 23.924], [4.177, 0.278, 16.781], [0.84, 5.605, 23.93], [4.43, 9.405, 18.276], [9.996, 4.986, 19.953], [2.314, 2.105, 25.308], [6.187, 0.604, 20.519], [8.856, 3.853, 25.685], [8.816, 2.11, 23.721], [2.989, 10.079, 19.502], [4.774, 2.098, 20.122], [3.569, 2.112, 23.724], [7.602, 0.112, 21.802], [10.227, 3.854, 24.213], [3.327, 2.153, 21.585], [0.184, 6.813, 18.252], [0.521, 2.741, 16.609], [8.966, 1.86, 21.58], [6.092, 9.104, 23.921], [10.209, 0.363, 22.197], [2.097, 3.973, 21.593], [3.568, 9.102, 23.728], [3.605, 3.854, 25.683], [8.814, 5.604, 23.728], [2.313, 5.603, 25.313], [3.451, 9.41, 21.512], [6.108, 5.41, 16.069], [9.152, 9.212, 21.444], [2.313, 9.103, 25.311], [0.862, 0.574, 19.642], [8.856, 0.357, 25.675], [8.854, 7.354, 25.686], [7.562, 9.103, 25.309], [7.828, 7.784, 20.848], [10.23, 0.355, 24.208], [6.414, 3.853, 25.734], [3.564, 5.604, 23.726], [7.564, 2.105, 25.305], [3.604, 7.354, 25.681], [4.98, 0.355, 24.21], [6.417, 0.356, 25.734], [1.164, 3.853, 25.74], [3.396, 5.667, 21.564], [7.562, 5.603, 25.311], [8.498, 9.922, 16.599], [5.864, 3.828, 20.124], [1.167, 0.355, 25.734], [1.164, 7.356, 25.744], [6.414, 7.355, 25.737], [6.2, 3.824, 18.122], [6.228, 0.139, 18.488], [2.224, 0.427, 21.735], [4.976, 3.854, 24.209], [8.816, 9.1, 23.726], [4.663, 5.5, 20.039], [0.696, 1.143, 17.813], [0.842, 2.106, 23.921], [4.977, 7.352, 24.21], [4.79, 0.472, 22.066], [6.038, 7.106, 20.343], [4.874, 7.208, 22.036], [4.668, 3.874, 22.03], [6.9, 10.408, 16.651], [9.269, 4.138, 13.648], [1.954, 5.694, 19.913], [6.026, 8.896, 16.622], [2.087, 1.68, 15.57], [6.288, 0.302, 14.833], [9.166, 5.827, 17.563], [9.39, 4.068, 17.121], [2.64, 7.959, 18.188], [4.748, 6.359, 16.874], [7.279, 2.412, 20.601], [0.426, 2.269, 12.982], [9.971, 0.909, 13.78], [7.051, 5.29, 21.01], [9.738, 1.592, 15.377], [3.307, 10.09, 14.299], [1.484, 7.453, 19.365], [5.232, 9.149, 20.288], [5.196, 7.439, 18.429], [0.527, 8.876, 19.982], [6.261, 3.43, 16.295], [9.331, 0.152, 19.959], [7.766, 6.179, 18.527], [1.286, 3.882, 18.191], [2.141, 2.251, 19.905], [4.319, 2.04, 13.657], [8.321, 0.369, 13.131], [1.013, 3.87, 19.935], [0.954, 3.929, 14.995], [3.643, 0.99, 15.146], [7.207, 1.934, 16.615], [6.871, 3.541, 14.403]]}, "structure_after_r2SCAN": {"cell_angstrom": [10.5, 10.5, 31.0], "elements": "Si Si O O Si O O Si O Si Si Si O O O O Si Si O O O O Si O O O O O Si O Si O O O O O Si O Si O Si O O O O O O O O O Si O Si Si Si Si O Si O O O O O Si Si O O O O O O Si O Hf O Hf O O O O O O O O O Hf O Hf Hf O O O O O O Hf Hf O Hf Hf O O O O O O Hf Hf O Hf Hf Hf O O Hf O Hf O O Hf O Hf O O Hf Hf O Hf O O O O O O Hf O O O O Hf O Hf O O Mo O O O O O Mo O O Mo O O Mo O O O Mo O O O Mo O O O O O O Mo O Mo O O", "tags": "01100001000110100010110101011010010101101011100000010111000111101101010122212111112121121221121211112112222111212221222222221211222111221122111111111111111111111111111111111111", "positions_angstrom": [[4.136, 7.156, 6.455], [6.996, 10.254, 13.184], [7.688, 3.639, 11.623], [8.192, 3.64, 8.774], [0.783, 10.255, 6.107], [3.46, 0.611, 9.139], [5.888, 6.121, 8.674], [3.996, 6.503, 11.71], [10.328, 5.417, 8.052], [1.398, 2.364, 6.601], [1.23, 7.497, 6.026], [6.796, 7.155, 12.665], [7.544, 7.386, 11.216], [1.045, 3.868, 6.177], [2.598, 2.884, 10.157], [9.166, 0.664, 8.972], [3.33, 0.616, 7.532], [4.938, 7.411, 9.071], [5.246, 6.692, 12.713], [4.761, 0.127, 6.993], [3.946, 5.235, 17.143], [7.6, 5.88, 13.252], [5.347, 4.935, 7.652], [3.379, 0.804, 11.646], [4.253, 4.158, 8.561], [4.97, 2.78, 15.968], [7.31, 9.97, 7.208], [1.275, 6.371, 10.032], [9.043, 6.923, 10.856], [4.71, 5.647, 6.336], [8.673, 3.827, 10.309], [0.608, 2.029, 7.982], [0.932, 1.259, 5.472], [1.032, 0.772, 10.257], [3.703, 7.352, 8.014], [3.96, 5.005, 11.089], [5.804, 9.42, 7.277], [5.058, 2.652, 10.855], [0.506, 3.824, 13.37], [8.168, 1.87, 6.827], [10.422, 1.588, 9.39], [9.794, 10.191, 6.704], [6.047, 0.403, 12.038], [0.741, 10.028, 13.625], [2.533, 6.893, 12.285], [0.265, 6.257, 5.583], [1.03, 7.616, 7.656], [5.348, 8.243, 6.208], [2.071, 10.156, 7.126], [5.714, 8.797, 8.78], [7.937, 3.423, 7.2], [9.912, 2.781, 10.365], [8.584, 0.428, 7.451], [2.579, 1.253, 10.328], [4.003, 3.707, 10.131], [1.142, 6.317, 11.662], [6.418, 3.913, 7.023], [10.377, 4.962, 6.49], [2.784, 7.264, 5.598], [4.356, 7.531, 10.532], [10.242, 7.133, 11.97], [9.132, 5.345, 10.528], [10.839, 2.422, 19.914], [0.256, 6.779, 8.821], [4.82, 1.491, 12.002], [6.946, 8.636, 13.319], [2.973, 2.084, 6.902], [9.521, 7.616, 9.458], [0.846, 8.879, 5.256], [1.075, 4.801, 12.231], [8.918, 4.305, 6.245], [7.889, 4.281, 13.146], [4.164, 0.367, 25.409], [10.783, 7.364, 23.946], [6.65, 2.115, 23.646], [9.467, 5.663, 21.313], [6.647, 5.614, 23.653], [3.033, 7.612, 20.866], [9.527, 6.423, 15.992], [4.367, 7.349, 15.526], [10.193, 3.849, 21.888], [10.572, 7.307, 21.792], [1.398, 9.113, 23.654], [4.539, 0.266, 16.615], [1.396, 5.616, 23.659], [4.879, 9.385, 18.059], [10.439, 4.927, 19.623], [2.87, 2.116, 25.038], [6.717, 0.602, 20.259], [9.412, 3.864, 25.414], [9.373, 2.12, 23.45], [3.455, 10.052, 19.292], [5.298, 2.089, 19.881], [4.126, 2.122, 23.454], [8.125, 0.132, 21.557], [10.783, 3.865, 23.943], [3.859, 2.146, 21.331], [0.615, 6.842, 18.128], [0.865, 2.64, 16.422], [9.481, 1.873, 21.323], [6.648, 9.114, 23.65], [10.749, 0.378, 21.911], [2.646, 3.95, 21.339], [4.124, 9.113, 23.457], [4.161, 3.864, 25.412], [9.37, 5.614, 23.458], [2.869, 5.614, 25.042], [3.99, 9.4, 21.278], [6.45, 5.371, 15.873], [9.661, 9.214, 21.185], [2.869, 9.113, 25.041], [1.369, 0.558, 19.462], [9.412, 0.367, 25.404], [9.41, 7.365, 25.416], [8.118, 9.113, 25.038], [8.348, 7.811, 20.55], [10.786, 0.365, 23.937], [6.971, 3.863, 25.464], [4.121, 5.614, 23.456], [8.12, 2.116, 25.034], [4.161, 7.364, 25.411], [5.536, 0.365, 23.94], [6.973, 0.367, 25.464], [1.721, 3.863, 25.47], [3.908, 5.676, 21.315], [8.118, 5.613, 25.041], [8.871, 9.889, 16.227], [6.38, 3.832, 19.949], [1.723, 0.366, 25.464], [1.72, 7.367, 25.474], [6.97, 7.365, 25.466], [6.579, 3.846, 17.938], [6.696, 0.109, 18.242], [2.768, 0.436, 21.506], [5.532, 3.864, 23.938], [9.372, 9.111, 23.456], [5.159, 5.503, 19.793], [1.152, 1.084, 17.626], [1.398, 2.116, 23.65], [5.533, 7.362, 23.94], [5.331, 0.466, 21.808], [6.561, 7.103, 20.075], [5.4, 7.218, 21.773], [5.215, 3.877, 21.778], [7.287, 10.399, 16.392], [9.431, 4.077, 13.525], [2.397, 5.68, 19.699], [6.403, 8.894, 16.375], [2.416, 1.618, 15.351], [6.561, 0.358, 14.629], [9.656, 5.68, 17.493], [9.767, 3.911, 17.051], [3.107, 7.925, 17.961], [5.117, 6.352, 16.67], [7.807, 2.413, 20.33], [0.603, 2.232, 12.789], [10.208, 0.835, 13.581], [7.563, 5.31, 20.813], [10.057, 1.519, 15.187], [3.698, 10.039, 14.128], [1.954, 7.472, 19.168], [5.73, 9.143, 20.04], [5.666, 7.43, 18.19], [1.035, 8.907, 19.807], [6.547, 3.389, 16.149], [9.813, 0.153, 19.696], [8.197, 6.116, 18.333], [1.757, 3.854, 17.92], [2.672, 2.262, 19.626], [4.624, 2.037, 13.519], [8.553, 0.265, 12.918], [1.555, 3.856, 19.667], [1.189, 3.852, 14.805], [3.992, 0.947, 14.981], [7.547, 1.917, 16.443], [7.054, 3.475, 14.273]]}, "run_times": ["melt and quench of 2 cells with the learned potential PET-MAD, 64 runs (176 atoms): 2,245 to 7,920 s each on 4 vCPUs (AMD EPYC, Intel Xeon).", "r²SCAN relaxation, 128 runs (176 atoms): 134 to 1,519 s each on 16 vCPUs (AMD EPYC, Intel Xeon).", "HSE06 single point, 4 runs (176 atoms): 613 to 1,022 s each on 16 vCPUs (AMD EPYC, Intel Xeon)."]}